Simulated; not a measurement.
{"formula": "Mo2CoIr5", "space_group": "Amm2", "property": "Bader charges", "method": {"name": "r²SCAN, with Bader's analysis of the density", "program": "our DFT code", "known_error": "In our tests on over 100 crystals, our DFT code's and VASP's mean charges of an element differed by 0.01 e in the median, and by about 0.3 e at most, in perchlorates, where our DFT code's match a calculation with all the electrons."}, "notes": ["Sites are numbered by element in the order of the structure's list, and are given only where an element's atoms differ by 0.05 e or more.", "A Bader charge is not an oxidation state: in a salt it's usually smaller, and in an alloy it also counts how the atoms share the space.", "Our own script averages the atoms' charges, and gives any maximum of the density on a bond between two like atoms of a non-metal or metalloid to those atoms.", "Electrons between the atoms, as in an electride, count as an atom's unless the density has a maximum there.", "The values leave out spin–orbit coupling.", "The remaining notes are on the crystal's structure and ground state.", "r²SCAN puts the magnetic metals Cr, Fe and Co too low in energy beside many of their compounds, so one that has been made can seem unstable, most of all where that element is among its competing phases.", "r²SCAN can give a metal moments that are too large, or that the real one lacks, and can choose the wrong order."], "structure": {"cell": {"a": 4.353, "b": 5.462, "c": 9.451}, "sites": [["Mo", "2a", 0, 0, 0], ["Mo", "2b", 0.5, 0, 0.3374], ["Co", "2a", 0, 0, 0.5005], ["Ir", "2b", 0.5, 0, 0.831], ["Ir", "4d", 0, 0.2484, 0.752], ["Ir", "4e", 0.5, 0.2462, 0.5794]], "relaxed_in": "r²SCAN", "starting_structure": "a calculated one from the Open Quantum Materials Database"}, "values": {"mean_charges_e": {"Mo": 1.15, "Co": 0.29, "Ir": -0.52}, "charges_of_unlike_sites_e": {"Ir1": -0.4, "Ir2": -0.53, "Ir3": -0.56}, "mean_basin_volumes_Å3": {"Mo": 11.8, "Co": 10.2, "Ir": 15.7}}, "ground_state": {"method": "r²SCAN", "program": "our DFT code", "energy_above_hull_meV_per_atom": 21, "magnetic_order": "antiferromagnetic"}, "run_times": {"this_property": ["Our DFT code, r²SCAN single point with Bader charges (16 atoms, 392 k-points, spin-polarised): 70 s on 16 vCPUs (AMD EPYC)."]}}